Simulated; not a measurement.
{"formula": "Mg4Pd15Bi", "space_group": "P4/mmm", "property": "relaxed structure and formation energy", "method": {"name": "r²SCAN", "program": "our DFT code", "known_error": "On alloys and other crystals with few anions or none in our tests, it missed measured formation enthalpies by 0.05 eV per atom and volumes by 1.5% on average. Its competing phases and elements may have used any of our builds. Put on one zero, their energies agreed within 0.13 meV per atom in nine of ten, but about one magnetic run in fifty ended in another state."}, "notes": ["A learned potential took the relaxation's first steps, and DFT finished it. No distortion of lower symmetry was looked for, except any that an order of spins or orbitals brings, so the crystal may be unstable against one.", "The values with spin–orbit coupling rest on a further run, with no atom moved. All the others leave it out. In our tests on six compounds, our DFT code and VASP differed by 0.01 eV per atom on average in the coupling's effect on the formation energy.", "The hull is built from a list of measured and predicted phases of these elements, in the same method. Most of those were relaxed by a learned potential and then loosely by DFT, which in a few left the potential's cell as it was.", "In our tests the cohesive energies of 22 transition metals missed by 0.4 eV per atom on average, and a compound carries its elements' errors in proportion.", "Without spin–orbit coupling, which lowers free atoms of Tl, Pb, Bi and Po, the cohesive energy is too high.", "The states at the Fermi level are averaged over about 0.1 eV.", "A label such as Mg1 counts that element's sites, in the structure's order.", "The formation energy is relative to hcp Mg, fcc Pd (ferromagnetic in r²SCAN, unlike the real metal; the moments lower that metal by about 10 meV per Pd atom) and rhombohedral Bi.", "Our list of phases has no other structure of this formula, so none was compared."], "structure": {"cell": {"a": 3.98, "c": 19.684}, "sites": [["Mg", "2g", 0, 0, 0.2066], ["Mg", "2g", 0, 0, 0.4017], ["Pd", "1c", 0.5, 0.5, 0], ["Pd", "2e", 0, 0.5, 0.5], ["Pd", "2h", 0.5, 0.5, 0.206], ["Pd", "2h", 0.5, 0.5, 0.4026], ["Pd", "4i", 0, 0.5, 0.1074], ["Pd", "4i", 0, 0.5, 0.3045], ["Bi", "1a", 0, 0, 0]], "relaxed_in": "r²SCAN", "before_relaxation": {"source": "a calculated one from the Alexandria database", "space_group": "P4/mmm", "cell": {"a": 4.021, "c": 19.839}, "sites": [["Mg", "2g", 0, 0, 0.2067], ["Mg", "2g", 0, 0, 0.4018], ["Pd", "1c", 0.5, 0.5, 0], ["Pd", "2e", 0, 0.5, 0.5], ["Pd", "2h", 0.5, 0.5, 0.2057], ["Pd", "2h", 0.5, 0.5, 0.4024], ["Pd", "4i", 0, 0.5, 0.1071], ["Pd", "4i", 0, 0.5, 0.3044], ["Bi", "1a", 0, 0, 0]]}}, "values": {"formation_energy_eV_per_atom": -0.423, "energy_above_hull_meV_per_atom": 10, "cohesive_energy_eV_per_atom": 3.95, "band_gap_eV": 0.0, "states_at_fermi_level_per_eV_per_atom": 0.77, "unenhanced_sommerfeld_coefficient_mJ_per_K2_per_mol_of_atoms": 1.81, "density_g_per_cm3": 10.13, "volume_Å3_per_atom": 15.59, "magnetic_order": "none", "formation_energy_with_spin_orbit_eV_per_atom": -0.409, "band_gap_with_spin_orbit_eV": 0.0, "states_at_fermi_level_with_spin_orbit_per_eV_per_atom": 0.77, "dimensions_of_bonding": 3, "is_polar": false, "nearest_neighbours_Å": {"Mg–Pd": 2.76, "Pd–Pd": 2.76, "Pd–Bi": 2.81}, "neighbours": {"Mg1 and Mg2": "12 Pd at 2.76 to 2.81 Å [cuboctahedron]", "Pd1": "4 Bi at 2.81 Å and 8 Pd at 2.90 Å [cuboctahedron]", "Pd2, Pd3 and Pd4": "8 Pd at 2.76 to 2.81 Å and 4 Mg at 2.78 to 2.81 Å [cuboctahedron]", "Pd5": "8 Pd (2 at 2.78, 4 at 2.81 and 2 at 2.90 Å), 2 Mg at 2.79 Å and 2 Bi at 2.90 Å [cuboctahedron]", "Pd6": "4 Mg (2 at 2.76 and 2 at 2.77 Å) and 8 Pd (2 at 2.77, 2 at 2.78 and 4 at 2.81 Å) [cuboctahedron]", "Bi": "12 Pd (4 at 2.81 and 8 at 2.90 Å) [cuboctahedron]"}, "shortest_distances_of_other_pairs_Å": {"Mg–Mg": 3.84, "Bi–Bi": 3.98}, "lowest_mixture_of_other_formulas": [{"formula": "MgPd3", "space_group": "I4/mmm", "share_of_atoms": 0.6, "formation_energy_eV_per_atom": -0.471, "structure_is_from": "the Materials Project"}, {"formula": "MgPd6Bi", "space_group": "P4/mmm", "share_of_atoms": 0.4, "formation_energy_eV_per_atom": -0.375, "structure_is_from": "Alexandria"}], "energy_above_that_mixture_meV_per_atom": 10}, "notes_on_the_results": {"notes": ["The relaxed crystal is itself among the listed phases, one from Alexandria.", "No lower state came from starting with parallel or opposed spins."]}, "run_times": {"relaxation_and_ground_state": ["The learned potential PET-MAD, first guess at the structure, which DFT may not use (20 atoms): 16 s on 4 vCPUs (AMD EPYC).", "Our DFT code, r²SCAN single point, 18 runs (20 atoms): from 23 s (98 k-points, light settings) to 67 s (98 k-points, spin-polarised, light settings) on 4 vCPUs (Intel Xeon), summing to 13 min.", "Our DFT code, r²SCAN single point, 5 runs (20 atoms): from 24 s to 50 s (both of those: 98 k-points, spin-polarised, light settings) on 16 vCPUs (Intel Xeon), summing to 3.2 min.", "Our DFT code, r²SCAN relaxation (20 atoms, 128 k-points, 4 steps): 23 s on 16 vCPUs (Intel Xeon).", "Our DFT code, r²SCAN single point with band energies (20 atoms, 144 k-points, bands at 96 k-points): 30 s on 16 vCPUs (Intel Xeon).", "Our DFT code, r²SCAN single point with density of states (20 atoms, 98 k-points, 784-point k-mesh for the density of states): 11 s on 16 vCPUs (AMD EPYC).", "Our DFT code, r²SCAN+SOC single point with density of states (20 atoms, 98 k-points, 784-point k-mesh for the density of states): 2.2 min on 16 vCPUs (Intel Xeon).", "Together these used 2.6 vCPU-hours."]}}